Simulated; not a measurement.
{"material": "PbI₂ on HfNCl", "family": "stacked monolayers of unlike semiconductors", "design": {"first": "HfNCl", "second": "PbI2"}, "what": "The band offsets of one monolayer on another. The barrier for an electron is the second sheet's conduction edge less the first's, and for a hole the first's valence edge less the second's. Where a sheet's two faces are of different elements, the one named last faces the other sheet. A polar sheet's free structure may be given either way up. No sheet's stability was tested. Structures are Cartesian, in Å.", "method": "The programs are VASP 6.6.1 (our patched build r9) and our DFT code, both without spin polarisation. Each free sheet is relaxed in r²SCAN+rVV10 in VASP, within its structure type, after a rough relaxation in PBEsol. Its band edges against the vacuum are from HSE06 in VASP, plus a shift by spin–orbit coupling. Its r²SCAN edges, which are given for comparison, are also VASP's, without the coupling. For HfNCl, the spin–orbit shift is from r²SCAN in VASP. For PbI₂, the spin–orbit shift is the difference between HSE06's bands with and without the coupling, in our DFT code. That sheet's bands are then interpolated onto a finer k-mesh, with the help of r²SCAN's bands with the coupling, also from our DFT code. A slightly strained common cell gives the spacing, the binding and the dipole that joining makes, which is added to the offsets. The stack is relaxed in r²SCAN+rVV10 in VASP, with no dipole correction. Its binding and dipole are from single points in r²SCAN+rVV10 in our DFT code, with a dipole correction and without spin–orbit coupling. The common cell stands for a twisted or incommensurate stack, on which the spacing and binding depend. The sheets' mixing of states and screening of each other are left out, as are excitons, and an alloy is one ordered cell. The check against measurements used only VASP, with spin–orbit shifts from r²SCAN, so the steps in our DFT code are untested against measurement.", "check_against_measurements": {"summary": "No barrier for electrons was scored against a measurement in this family. Five between dichalcogenides of Mo, W or Pt were missed by 0.07 eV on average (Baranowski 2017, Li 2021, Catanzaro 2023, Zhao 2024, Zhang 2025). The one that was found for another sheet, from MoS₂ into BN, is converted from two measurements for holes that disagree (Xing 2020, Huberich 2026), and the calculation is 1.3 eV under their mean. The barrier for holes failed its check, mostly through doubtful measurements that it missed by up to 2.8 eV, as from WSe₂ into SnS₂ (Zribi 2019). It was 0.4 to 0.5 eV too small into BN from three dichalcogenides (Ulstrup 2019, Sushko 2020, Magorrian 2022), and 0.4 too large from MoSe₂ into PbI₂ (Xiao 2020). From WS₂ into GaS it is 0.97 eV, against 0.58 for stoichiometric GaS and 0.92 for a sulphur-poor film (Lu 2021). The least change below is a guess from those misses. No binding energy was checked.", "properties": {"barrier for electrons": {"bar": "unchecked", "least_change_taken_as_resolved": "0.6 eV"}}, "failed": {"barrier for holes": "an error in a change of 1.12 eV, against a bar of 0.35 and 1.07 for predicting no change, mostly through three doubtful measurements among nine"}}, "caution": "Some of these results are doubtful; see the notes after them.", "first": {"name": "HfNCl", "formula": "HfNCl", "structure_type": "like β-ZrNCl", "edges_against_the_facing_vacuum_eV": {"r2SCAN": {"valence": -6.909, "conduction": -4.247}, "HSE06": {"valence": -7.413, "conduction": -4.01}, "HSE06_with_spin_orbit_shift": {"valence": -7.421, "conduction": -4.048}}, "edges_in_this_cell's_zone": ["0.06 Å⁻¹ from Γ", "K"], "gap_eV": 3.373, "least_direct_gap_eV": 3.602, "vacuum_rise_from_far_to_facing_side_eV": -0.0, "before_relaxing": {"symbols": ["Cl", "Hf", "N", "N", "Hf", "Cl"], "cell": [[3.62, 0.0, 0.0], [-1.81, 3.135012, 0.0], [0.0, 0.0, 20.081532]], "positions": [[1.81, 1.045004, 7.0], [0.0, 0.0, 8.740766], [-0.0, 2.090008, 9.190766], [0.0, 0.0, 10.890766], [-0.0, 2.090008, 11.340766], [1.81, 1.045004, 13.081532]]}, "relaxed": {"symbols": ["Cl", "Hf", "N", "N", "Hf", "Cl"], "cell": [[3.563949, 0.0, 0.0], [-1.781974, 3.08647, 0.0], [0.0, 0.0, 20.210818]], "positions": [[1.781974, 1.028823, 7.0], [0.0, -0.0, 8.801975], [0.0, 2.057647, 9.250031], [0.0, -0.0, 10.960787], [0.0, 2.057647, 11.408844], [1.781974, 1.028823, 13.210818]]}}, "second": {"name": "PbI2", "formula": "PbI2", "structure_type": "octahedra, like CdI₂", "edges_against_the_facing_vacuum_eV": {"r2SCAN": {"valence": -6.648, "conduction": -3.652}, "HSE06": {"valence": -6.923, "conduction": -3.611}, "HSE06_with_spin_orbit_shift": {"valence": -6.747, "conduction": -4.297}}, "edges_in_this_cell's_zone": ["0.29 Å⁻¹ from Γ", "Γ"], "gap_eV": 2.45, "least_direct_gap_eV": 2.702, "vacuum_rise_from_far_to_facing_side_eV": 0.0, "before_relaxing": {"symbols": ["I", "Pb", "I"], "cell": [[4.4902, 0.0, 0.0], [-2.2451, 3.888627, 0.0], [0.0, 0.0, 17.543427]], "positions": [[0.0, 2.592418, 7.0], [0.0, 0.0, 8.771713], [2.2451, 1.296209, 10.543427]]}, "relaxed": {"symbols": ["I", "Pb", "I"], "cell": [[4.564774, 0.0, 0.0], [-2.282387, 3.95321, 0.0], [0.0, 0.0, 17.767776]], "positions": [[-0.0, 2.635473, 7.0], [-0.0, 0.0, 8.883888], [2.282387, 1.317737, 10.767776]]}}, "alignment": "type I, with both carriers lowest in PbI₂", "barriers_from_first_into_second_eV": {"electron": -0.211, "hole": -0.712}, "stack": {"principal_strains": [[-0.0158, -0.0158], [0.0166, 0.0166]], "spacing_A": 3.52, "rigid_binding_meV_per_A2": 9.78, "rise_of_second_sheet_by_the_dipole_eV": 0.037, "before_relaxing": {"symbols": ["Cl", "Hf", "N", "N", "Hf", "Cl", "Cl", "Hf", "N", "N", "Hf", "Cl", "Cl", "Hf", "N", "N", "Hf", "Cl", "Cl", "Hf", "N", "N", "Hf", "Cl", "Cl", "Hf", "N", "N", "Hf", "Cl", "Cl", "Hf", "N", "N", "Hf", "Cl", "Cl", "Hf", "N", "N", "Hf", "Cl", "I", "Pb", "I", "I", "Pb", "I", "I", "Pb", "I", "I", "Pb", "I"], "cell": [[9.280645, 0.0, 0.0], [-4.640323, 8.037275, 0.0], [0.0, 0.0, 27.452594]], "positions": [[4.640323, 2.679091, 7.0], [5.966129, 1.148182, 8.801975], [3.977419, 0.765454, 9.250031], [5.966129, 1.148182, 10.960787], [3.977419, 0.765454, 11.408844], [4.640323, 2.679091, 13.210818], [3.977419, 6.123637, 7.0], [5.303225, 4.592728, 8.801975], [3.314516, 4.210001, 9.250031], [5.303225, 4.592728, 10.960787], [3.314516, 4.210001, 11.408844], [3.977419, 6.123637, 13.210818], [1.325807, 3.827273, 7.0], [2.651613, 2.296364, 8.801975], [0.662903, 1.913636, 9.250031], [2.651613, 2.296364, 10.960787], [0.662903, 1.913636, 11.408844], [1.325807, 3.827273, 13.210818], [7.954839, 1.530909, 7.0], [0.0, 0.0, 8.801975], [2.651612, 7.654547, 9.250031], [0.0, 0.0, 10.960787], [2.651612, 7.654547, 11.408844], [7.954839, 1.530909, 13.210818], [0.662903, 7.27182, 7.0], [1.988709, 5.740911, 8.801975], [-1e-06, 5.358183, 9.250031], [1.988709, 5.740911, 10.960787], [-1e-06, 5.358183, 11.408844], [0.662903, 7.27182, 13.210818], [-1.98871, 4.975455, 7.0], [-0.662903, 3.444546, 8.801975], [6.629032, 3.061819, 9.250031], [-0.662903, 3.444546, 10.960787], [6.629032, 3.061819, 11.408844], [-1.98871, 4.975455, 13.210818], [1.98871, 0.382727, 7.0], [-1.325807, 6.889093, 8.801975], [-3.314517, 6.506365, 9.250031], [-1.325807, 6.889093, 10.960787], [-3.314517, 6.506365, 11.408844], [1.98871, 0.382727, 13.210818], [0.31, 2.849092, 20.452594], [-2.010162, 4.188637, 18.568706], [7.270484, 1.509546, 16.684818], [4.950322, 2.849092, 20.452594], [2.630161, 4.188637, 18.568706], [2.630161, 1.509546, 16.684818], [-2.010162, 6.867729, 20.452594], [0.31, 0.17, 18.568706], [4.950322, 5.528183, 16.684818], [2.630161, 6.867729, 20.452594], [4.950323, 0.17, 18.568706], [0.31, 5.528183, 16.684818]]}, "relaxed": {"symbols": ["Cl", "Hf", "N", "N", "Hf", "Cl", "Cl", "Hf", "N", "N", "Hf", "Cl", "Cl", "Hf", "N", "N", "Hf", "Cl", "Cl", "Hf", "N", "N", "Hf", "Cl", "Cl", "Hf", "N", "N", "Hf", "Cl", "Cl", "Hf", "N", "N", "Hf", "Cl", "Cl", "Hf", "N", "N", "Hf", "Cl", "I", "Pb", "I", "I", "Pb", "I", "I", "Pb", "I", "I", "Pb", "I"], "cell": [[9.280645, 0.0, 0.0], [-4.640323, 8.037275, 0.0], [0.0, 0.0, 27.517442]], "positions": [[4.640325, 2.679117, 7.0], [5.96544, 1.148455, 8.821955], [3.976819, 0.764598, 9.292802], [5.964916, 1.149022, 11.010192], [3.977608, 0.765161, 11.481656], [4.642833, 2.680109, 13.310181], [3.978831, 6.124316, 7.000458], [5.303313, 4.592456, 8.82233], [3.314228, 4.210428, 9.292981], [5.302912, 4.592663, 11.012301], [3.314199, 4.210028, 11.481612], [3.968505, 6.130709, 13.290607], [1.325813, 3.828919, 7.000243], [2.652131, 2.296484, 8.822218], [0.66345, 1.914838, 9.291643], [2.652699, 2.296184, 11.011898], [0.662884, 1.913255, 11.477226], [1.326825, 3.824319, 13.306481], [7.954771, 1.529368, 7.000475], [0.000278, -0.000268, 8.821096], [2.650307, 7.654244, 9.29146], [0.000767, -0.000861, 11.005234], [2.651744, 7.654569, 11.476339], [7.963833, 1.531031, 13.279004], [0.661487, 7.27093, 7.000177], [1.9878, 5.74041, 8.821816], [-0.00011, 5.358485, 9.293369], [1.987526, 5.739901, 11.010739], [-0.0001, 5.358147, 11.482843], [0.6637, 7.277277, 13.304256], [-1.987297, 4.974603, 7.000182], [-0.662815, 3.44557, 8.821859], [6.629655, 3.062124, 9.292747], [-0.662542, 3.446139, 11.010378], [6.629283, 3.062042, 11.48026], [-1.987881, 4.974502, 13.309844], [1.987402, 0.38357, 7.00042], [-1.325294, 6.888574, 8.822029], [-3.313482, 6.50509, 9.291894], [-1.325425, 6.888706, 11.011716], [-3.314683, 6.506613, 11.479431], [1.982574, 0.373091, 13.294207], [0.312399, 2.847982, 20.516901], [-2.011324, 4.190582, 18.666213], [7.258828, 1.508433, 16.832769], [4.950123, 2.849139, 20.517249], [2.629082, 4.187137, 18.664511], [2.634231, 1.518953, 16.81546], [-2.011664, 6.867967, 20.517442], [0.31092, 0.169585, 18.667816], [4.960698, 5.522052, 16.819584], [2.631217, 6.869021, 20.516605], [4.949644, 0.17007, 18.665908], [0.308669, 5.526013, 16.808416]]}}, "notes_on_the_results": {"warnings": ["One barrier is too near zero for this method to settle the type of alignment."]}, "run_times": ["HSE06 bands of a free sheet in our DFT code, on 12×12 k-points (3 atoms): 80 s on 16 vCPUs (Intel Xeon).", "HSE06 bands of a free sheet with spin–orbit coupling in our DFT code, on 12×12 k-points (3 atoms): 552 s on 16 vCPUs (Intel Xeon).", "r²SCAN bands of a free sheet with spin–orbit coupling in our DFT code, on 24×24 k-points (3 atoms): 36 s on 16 vCPUs (Intel Xeon).", "single point in r²SCAN+rVV10, in our DFT code, 3 runs (12 to 54 atoms): 20 to 85 s each on 8 vCPUs (AMD EPYC, Intel Xeon)."]}